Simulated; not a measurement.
{"formula": "Zr5TiPd4", "space_group": "P4/mmm", "property": "optical response and colour of a metal", "method": {"name": "r²SCAN", "program": "dft", "known_error": "In our tests on 21 metals, its reflectance near 633 nm missed the measured one by 4 percentage points in the median, but by 19 to 28 in copper, TiN and AuAl₂, and in an earlier test by 38 in VN."}, "notes": ["The spectrum is that of independent particles, without local fields or spin–orbit coupling. The free electrons' damping isn't calculated, but taken as 0.1 eV. The transitions between bands are smeared by 0.1 eV, and their lifetimes, which would smooth peaks and dips, are left out.", "A reflectance is a flat surface's at normal incidence, and the colour is that of its mirror reflection in daylight. They and ε are means over polarisations. The film is free-standing and has that mean ε, and the sunlight is AM1.5G. The sphere is far smaller than the wavelength, and a value for a range is a mean over photon energy.", "These are the figures of the magnetic order that is given, and can change much with that order. The plasma energy and colour can be far off if the moments are false.", "The lowest plasmon is taken as the first energy at which ε₁ rises through zero with an ε₂ under 2, or under 5 if that zero is sharp. The strongest peak of energy loss can lie far higher. Over 8 eV ε₁ often grazes zero, so the plasmon can be many eV wide, and another zero could have counted. Its energy hasn't been tested against measurement."], "caution": "The crystal's structure or ground state is in some doubt; see the notes after the results.", "structure": {"cell": {"a": 3.218, "c": 18.218}, "sites": [["Zr", "1a", 0, 0, 0], ["Zr", "2g", 0, 0, 0.1968], ["Zr", "2g", 0, 0, 0.3943], ["Ti", "1d", 0.5, 0.5, 0.5], ["Pd", "2h", 0.5, 0.5, 0.0921], ["Pd", "2h", 0.5, 0.5, 0.2988]], "relaxed_in": "r²SCAN", "starting_structure": "a calculated one from the Alexandria database"}, "values": {"unscreened_plasma_energy_of_free_electrons_eV": 3.91, "least_unscreened_plasma_energy_over_polarisations_eV": 2.48, "polarisation_of_plasmon_and_onset": "across c", "lowest_plasmon_eV": 11.68, "interband_onset_eV": null, "reflectance_percent": {"450 nm": 42, "550 nm": 56, "633 nm": 64, "650 nm": 65}, "permittivity_at_633_nm": {"ε1": -9.2, "ε2": 14}, "interband_ε2": {"0.5 eV": 120, "0.75 eV": 73, "1 eV": 48, "1.25 eV": 31, "1.5 eV": 25, "2 eV": 14, "3 eV": 8.7, "5 eV": 10}, "plasmonic_quality_−ε1/ε2_at_633_nm": 0.64, "colour_CIELAB": {"L*": 80, "a*": 2, "b*": 13, "C*": 13}, "sunlight_absorbed_by_an_opaque_piece_percent": 35, "daylight_through_a_10_nm_film_percent": 34, "width_of_hyperbolic_range_eV": 0.0, "absorption_of_a_small_sphere_in_water_um2_per_um3": {"400 to 700 nm": 23, "700 to 1350 nm": 4.2}, "mean_interband_ε2_from_800_to_2500_nm": 54}, "ground_state": {"method": "r²SCAN", "program": "dft", "energy_above_hull_meV_per_atom": 85, "magnetic_order": "ferromagnetic", "kind_of_order_is_decided_in_this_method": false}, "notes_on_the_results": {"notes": ["The free electrons' plasma energy is 3.91 eV (4.5 across c and 2.5 along c). The plasmon is given for light polarised across c, where the crystal conducts best. That polarisation's ε₁ first rises through zero at 3.07 eV, but with an ε₂ of 8.3 that is too damped to count as a plasmon. The lowest zero that is sharp, or has little loss, is the plasmon at 11.68 eV.", "Up to 8 eV, the mean ε₂ of the transitions between bands has a local peak of 13 at 4.5 eV. For light polarised across c, the ε₂ of the transitions between bands is already over 1 at 0.3 eV, the lowest energy that is looked at, so no onset is given. A clear window, in which it stays under 1 just above the plasmon, is looked for only where the plasmon lies under 5 eV.", "At 633 nm, depending on the polarisation, it reflects 66% across c and 59% along c, a contrast of 7 points.", "Between 0.5 and 5 eV, a small sphere of it in water absorbs with its most prominent peak at 3.04 eV, where its cross-section for each volume is 33 μm² per μm³ and ε is −0.36 + 8.4i for the polarisation that absorbs most. By 5 eV that cross-section has risen further, to 52. The sphere's plasmon needs ε₁ near −3.5 and a small ε₂.", "From 4.47 eV to 4.91 eV, ε₁ is negative for one polarisation and positive for another, and that is the widest of several such stretches. But to count as hyperbolic it has to be larger in size than ε₂ in both, and no such range is 0.05 eV wide. Within that stretch it comes nearest at 4.62 eV, where ε is −2.8 + 13i across c and 2.4 + 12i along c.", "The remaining notes are on the crystal's structure and ground state.", "The magnetic order is undecided, since the runs disagree on how the lowest states rank. DFT often gives a metal weak moments that the real one lacks, so this one's may not be real."]}, "run_times": {"this_property": ["r²SCAN single point with independent-particle optics (10 atoms, 484 k-points, 242-point k-mesh for the optics, 181 bands, k·p interpolation between the k-points, spin-polarised): 1.9 min on 16 vCPUs (Intel Xeon)."]}}